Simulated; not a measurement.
{"formula": "Ga5As2PS3", "space_group": "Pmm2", "property": "Seebeck coefficient against doping and temperature", "of": {"carriers": "holes"}, "method": {"name": "Boltzmann equation at a constant relaxation time, on HSE06's bands with spin–orbit coupling, as our own script fitted them to its levels and r²SCAN's", "program": "The DFT code and BoltzTraP2 26.3.1", "known_error": "In our only tests with gaps over 1 eV in r²SCAN, on three oxides and TiCoSb, whose gaps reach 2.2 eV, it fell short of all 14 measured coefficients, typically by a third."}, "notes": ["BoltzTraP2 interpolated the bands from 358 k-points that symmetry leaves distinct, and misses further points near the edges by about 4 meV.", "Each mass is that of one parabolic band with as many holes and the same conductivity or Seebeck coefficient.", "While one sign of carrier conducts, the coefficient depends on how the relaxation time changes with energy, and not on its length. The second set of values has scattering in proportion to the density of states, which in doped crystals missed measurements by more, nearly always falling short, and sometimes had the wrong sign.", "The highest power factor is sought among the dopings of 10¹⁷ to 10²¹ per cm³ that give the coefficient the carriers' own sign, and leave the Fermi level within 0.5 eV of the gap.", "Doping only moves the Fermi level in the static crystal's bands, which is crude at 10²¹ per cm³. Phonon drag and polarons are left out, and whether the crystal can be so doped or so heated isn't calculated.", "The remaining notes are on the crystal's structure and ground state.", "The gap in r²SCAN is typically 20 to 30% too narrow, by our tests."], "caution": "Some of these results are doubtful; see the notes after them.", "values": {"net_doping_per_cm3": [1e+18, 1e+19, 1e+20, 1e+21], "seebeck_coefficient_microvolt_per_K": {"300 K": [457, 259, 59, 27], "600 K": [511, 312, 117, 52], "900 K": [562, 364, 175, 79]}, "seebeck_coefficient_with_scattering_by_density_of_states_microvolt_per_K": {"300 K": [455, 257, 33, -17], "600 K": [487, 287, 71, -53], "900 K": [516, 317, 113, -43]}, "seebeck_coefficient_by_axis_microvolt_per_K": {"a": {"300 K": [458, 261, 61, 29], "600 K": [513, 314, 118, 49], "900 K": [562, 364, 175, 72]}, "b": {"300 K": [502, 313, 142, 7], "600 K": [610, 412, 207, 90], "900 K": [671, 473, 278, 166]}, "c": {"300 K": [450, 250, 40, 18], "600 K": [495, 296, 101, 67], "900 K": [550, 352, 167, 105]}}, "conductivity_over_relaxation_time_1e18_per_ohm_m_s": {"300 K": [0.11, 1.1, 12, 28], "600 K": [0.1, 1.0, 9.2, 28], "900 K": [0.079, 0.78, 6.7, 27]}, "conductivity_over_relaxation_time_by_axis_1e18_per_ohm_m_s": {"a": {"300 K": [0.26, 2.7, 32, 73], "600 K": [0.26, 2.6, 24, 72], "900 K": [0.2, 2.0, 17, 69]}, "b": {"300 K": [0.0012, 0.013, 0.3, 2.1], "600 K": [0.0023, 0.023, 0.32, 2.3], "900 K": [0.0028, 0.028, 0.31, 2.7]}, "c": {"300 K": [0.052, 0.53, 4.9, 8.8], "600 K": [0.046, 0.45, 3.6, 9.8], "900 K": [0.033, 0.32, 2.6, 10]}}, "fermi_level_below_the_valence_band_top_eV": {"300 K": [-0.08, -0.01, 0.11, 0.33], "600 K": [-0.2, -0.08, 0.08, 0.32], "900 K": [-0.35, -0.17, 0.03, 0.3]}, "conductivity_mass_in_electron_masses": {"300 K": [0.27, 0.26, 0.23, 1.0], "600 K": [0.27, 0.27, 0.3, 1.0], "900 K": [0.36, 0.36, 0.42, 1.0]}, "seebeck_mass_in_electron_masses": {"300 K": [0.75, 0.73, 0.43, 0.91], "600 K": [0.57, 0.56, 0.47, 0.89], "900 K": [0.57, 0.56, 0.55, 0.91]}, "highest_power_factor_over_relaxation_time_1e10_W_per_m_K2_s": {"300 K": 9.1, "600 K": 15, "900 K": 21}, "doping_at_that_power_factor_per_cm3": {"300 K": 3e+19, "600 K": 5e+19, "900 K": 1e+20}, "seebeck_coefficient_at_that_power_factor_microvolt_per_K": {"300 K": 161, "600 K": 180, "900 K": 178}, "gap_of_these_bands_eV": 2.06}, "structure": {"cell": {"a": 3.853, "b": 11.556, "c": 5.521}, "sites": [["Ga", "1a", 0, 0, 0], ["Ga", "2g", 0, 0.3448, 0.0127], ["Ga", "2h", 0.5, 0.1686, 0.4881], ["As", "2g", 0, 0.174, 0.7508], ["P", "1c", 0.5, 0, 0.2465], ["S", "1b", 0, 0.5, 0.7801], ["S", "2h", 0.5, 0.3373, 0.2628]], "relaxed_in": "r²SCAN", "starting_structure": "a calculated one, made by putting other elements into a structure from the Materials Project or the Crystallography Open Database and relaxing it with the learned potential PET-OMat"}, "ground_state": {"method": "r²SCAN", "program": "dft", "energy_above_hull_meV_per_atom": 17, "magnetic_order": "none"}, "notes_on_the_results": {"notes": ["The bands are r²SCAN's, corrected by a fit to HSE06's own levels at 62 k-points. Near the edges the fit misses a point that is left out of it by about 22 meV, on average.", "The bands have a gap of 2.06 eV, against a gap of 1.62 eV in r²SCAN with spin–orbit coupling.", "Within 0.3 eV of their top, the valence bands have maxima at Γ (one valley). Near the valence band's top the fit misses one of HSE06's own levels by 93 meV, so a valley there may be only the fit's, and the holes' masses and coefficients may be well off.", "The values without an axis are for grains of all orientations side by side. It can conduct under 5% as well along b as it does at best, so the coefficient there is of little use."]}, "run_times": {"this_property": ["r²SCAN+SOC single point with band energies, 7 runs (11 atoms, 32 k-points): from 12 s (bands at 8 k-points) to 51 s (bands at 122 k-points) on 16 vCPUs (AMD EPYC), summing to 3.5 min.", "Gaussian-process model of a hybrid's correction to the bands, 5 runs: 3 to 4 s each on 4 vCPUs, summing to 16 s.", "HSE06+SOC single point with band energies, 4 runs (11 atoms, 18 k-points, light settings): from 92 s (bands at 12 k-points) to 2.3 min (bands at 18 k-points) on 16 vCPUs (AMD EPYC), summing to 7.2 min.", "BoltzTraP2, band interpolation and Boltzmann transport (11 atoms, 18 bands, 358 irreducible k-points): 13 s on 4 vCPUs (Intel Xeon).", "BoltzTraP2, band interpolation and search for valleys (11 atoms, 18 bands, 358 irreducible k-points): 9 s on 4 vCPUs (Intel Xeon).", "Together these used 2.9 vCPU-hours."]}}